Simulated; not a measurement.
{"formula": "K3Au3Bi2", "space_group": "R-3m", "property": "effective masses", "method": {"name": "r²SCAN+rVV10 without spin–orbit coupling or phonons, as the bare bands' conductivity masses, averaged over each edge's carriers at 300 K", "program": "The DFT code and BoltzTraP2 26.3.1", "known_error": "Without spin–orbit coupling, masses in compounds of Tl, Pb, Bi, Po or At can be far off, and in our tests on two lead chalcogenides were about four times the measured ones or more."}, "notes": ["A carrier's mass is the harmonic mean over directions.", "The distance to the next band is the least at one k-point, among the states within 0.1 eV of the edge.", "Spin–orbit coupling on its heavy atoms can change the masses markedly.", "Spin–orbit coupling splits a degenerate valence top, and can make the holes' density-of-states mass lighter.", "Coordinates of k are in the reciprocal axes of the conventional cell.", "The remaining notes are on the crystal's structure and ground state.", "The ground state's two gaps alone don't show whether spin–orbit coupling has inverted the bands.", "Without spin–orbit coupling, the gap in r²SCAN+rVV10 of a compound of Pb, Bi or Po can be far wider than the real one, as it is in PbTe and Bi₂Te₃.", "With spin–orbit coupling a gap in r²SCAN+rVV10 is usually too narrow, unless the bands are inverted, so it needn't be nearer the real one than the gap without."], "caution": "Some of these results are doubtful; see the notes after them.", "structure": {"cell": {"a": 6.153, "c": 21.991}, "sites": [["K", "3a", 0, 0, 0], ["K", "6c", 0, 0, 0.4231], ["Au", "9d", 0.5, 0, 0.5], ["Bi", "6c", 0, 0, 0.2637]], "relaxed_in": "r²SCAN+rVV10", "starting_structure": "a calculated one, made by putting other elements into a structure from the Materials Project or the Crystallography Open Database and relaxing it with the learned potential PET-OMat"}, "values": {"electron_mass_mₑ": 0.19, "electron_masses_by_direction_mₑ": {"in the ab plane": 0.12, "along c": 6.2}, "electron_density_of_states_mass_mₑ": 0.41, "effective_density_of_conduction_states_at_300_K_per_cm3": 6.6e+18, "conduction_bottom_at": "zone-boundary point k = (0, 0, 1.5)", "distance_to_the_next_conduction_band_eV": 0.79, "hole_mass_mₑ": 0.51, "hole_masses_by_direction_mₑ": {"in the ab plane": 0.57, "along c": 0.42}, "hole_density_of_states_mass_mₑ": 1.7, "effective_density_of_valence_states_at_300_K_per_cm3": 5.7e+19, "valence_top_at": "zone-boundary point k = (0, 0, 1.5)", "distance_to_the_next_valence_band_eV": 0.0}, "ground_state": {"method": "r²SCAN+rVV10", "program": "dft", "energy_above_hull_meV_per_atom": 0, "magnetic_order": "none"}, "notes_on_the_results": {"notes": ["Two bands meet at the valence top, to within 5 meV.", "Spin–orbit coupling may invert these bands, which would make these masses false."]}, "run_times": {"this_property": ["r²SCAN+rVV10 single point with band energies (8 atoms, 108 k-points, bands at 32 k-points): 9 s on 4 vCPUs (AMD EPYC).", "r²SCAN+rVV10 single point with band energies, 5 runs (8 atoms, 108 k-points): from 8 s (bands at 204 k-points) to 15 s (bands at 320 k-points) on 16 vCPUs, summing to 58 s.", "BoltzTraP2, band interpolation and Boltzmann transport (8 atoms, 3 bands, 720 irreducible k-points): 24 s on 4 vCPUs (AMD EPYC).", "Together these used 18 vCPU-minutes."]}}